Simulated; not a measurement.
{"formula": "Rb2SnBr2Cl4", "space_group": "I4/mmm", "property": "band gap", "method": {"name": "HSE06, without phonons or spin–orbit coupling, but for the values that name the coupling", "program": "dft", "known_error": "In our tests on 31 oxides and halides of Zn, Cd, Ga, In, Ge, Sn or Sb, HSE06's gap was nearly always narrower than the measured one, by 0.55 eV on average."}, "notes": ["The change that spin–orbit coupling makes to the gap is from HSE06 made self-consistent with it."], "structure": {"cell": {"a": 7.228, "c": 10.226}, "sites": [["Rb", "4d", 0, 0.5, 0.25], ["Sn", "2a", 0, 0, 0], ["Br", "4e", 0, 0, 0.2538], ["Cl", "8h", 0.2399, 0.2399, 0]], "relaxed_in": "r²SCAN+rVV10", "starting_structure": "a calculated one from the Alexandria database"}, "values": {"band_gap_eV": 3.07, "gap_type": "direct", "valence_top_at": "Γ", "conduction_bottom_at": "Γ", "least_direct_gap_eV": 3.07, "band_gap_with_spin_orbit_eV": 2.96, "least_direct_gap_with_spin_orbit_eV": 2.96}, "ground_state": {"method": "r²SCAN+rVV10", "program": "dft", "energy_above_hull_meV_per_atom": 5, "band_gap_eV": 2.3, "band_gap_with_spin_orbit_eV": 2.2, "magnetic_order": "none"}, "run_times": {"this_property": ["HSE06 single point with band energies (9 atoms, 75 k-points, bands at 4 k-points): 13 s on 16 vCPUs (AMD EPYC).", "HSE06 single point (9 atoms, 16 k-points): 8 s on 16 vCPUs (Intel Xeon).", "HSE06+SOC single point (9 atoms, 16 k-points): 22 s on 16 vCPUs (AMD EPYC).", "Together these used 11 vCPU-minutes."]}}